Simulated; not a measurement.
{"formula": "ZnFe2O4", "space_group": "Fd-3m", "property": "relaxed structure and formation energy", "method": {"name": "r²SCAN+U (U = 2.5 eV on Fe)", "program": "dft", "known_error": "On oxides and halides with a U in our tests, it missed measured formation enthalpies by 0.03 eV per atom and volumes by 1% on average. Its competing phases and elements may have used any of our builds. Put on one zero, their energies agreed within 0.13 meV per atom in nine of ten, but about one magnetic run in fifty ended in another state."}, "notes": ["A learned potential took the relaxation's first steps, and DFT finished it. No distortion of lower symmetry was looked for, except any that an order of spins or orbitals brings, so the crystal may be unstable against one.", "The hull is built from a list of measured and predicted phases of these elements, in the same method. Most of those were relaxed by a learned potential and then loosely by DFT, which in a few left the potential's cell as it was.", "The energies of the metals with a U, and of O₂, F₂ and Cl₂, each have a shift that is fitted to measured formation enthalpies.", "The formation energy is relative to hcp Zn, Fe's fitted energy and O₂'s fitted energy.", "Its gap is called direct or indirect in the zone of the magnetic cell, which is twice as large as the crystal's primitive cell and folds its bands.", "In our tests on oxides, the gap in r²SCAN with a U missed measured ones by 0.5 eV on average, and was about as often too wide as too narrow.", "r²SCAN+U can choose the wrong magnetic order, or give one to a crystal that really has none."], "caution": "Some of these results are doubtful; see the notes after them.", "structure": {"origin_choice": 2, "cell": {"a": 8.449}, "sites": [["Zn", "8a", 0.125, 0.125, 0.125], ["Fe", "16d", 0.5, 0.5, 0.5], ["O", "32e", 0.26, 0.26, 0.26]], "relaxed_in": "r²SCAN+U (U = 2.5 eV on Fe)", "before_relaxation": {"source": "a measured one from the Crystallography Open Database", "space_group": "Fd-3m", "origin_choice": 2, "cell": {"a": 8.441}, "sites": [["Zn", "8a", 0.125, 0.125, 0.125], ["Fe", "16d", 0.5, 0.5, 0.5], ["O", "32e", 0.2605, 0.2605, 0.2605]]}}, "values": {"formation_energy_eV_per_atom": -1.705, "energy_above_hull_meV_per_atom": 0, "band_gap_eV": 1.89, "gap_is_direct": false, "least_direct_gap_eV": 1.91, "density_g_per_cm3": 5.31, "volume_Å3_per_atom": 10.77, "magnetic_order": "antiferromagnetic", "kind_of_order_is_decided_in_this_method": true, "net_moment_μB_per_formula_unit": 0.0, "dimensions_of_bonding": 3, "is_polar": false, "nearest_neighbours_Å": {"Zn–O": 1.98, "Fe–O": 2.03}, "neighbours": {"Zn": "4 O at 1.98 Å [ZnO₄ tetrahedron]", "Fe": "6 O at 2.03 Å [FeO₆ octahedron, angles 85 to 95°]", "O": "1 Zn at 1.98 Å and 3 Fe at 2.03 Å"}, "shortest_distances_of_other_pairs_Å": {"Fe–Fe": 2.99, "Zn–Fe": 3.5, "Zn–Zn": 3.66}, "lowest_mixture_of_other_formulas": [{"formula": "Fe2O3", "space_group": "R-3c", "share_of_atoms": 0.714, "formation_energy_eV_per_atom": -1.703, "structure_is_from": "the Materials Project"}, {"formula": "ZnO", "space_group": "P6_3mc", "share_of_atoms": 0.286, "formation_energy_eV_per_atom": -1.71, "structure_is_from": "the Materials Project"}], "energy_above_that_mixture_meV_per_atom": 0}, "measured": ["Measured at an unlisted temperature: a = 8.441 Å (Levy et al., Physics and Chemistry of Minerals, 2000; COD 9006893). The relaxed volume is 0.3% larger. In the measured cell, the relaxed fractional coordinates put every atom within 0.01 Å of its measured place.", "The measured enthalpy of formation is −1.759 eV per atom, at 298 K, taken here to be of the form with space group Fd-3m (assessed by Robie and Hemingway, U.S. Geological Survey Bulletin 2131, 1995).", "The measured optical gap is 1.9 eV, taking the transition as indirect, at an unstated temperature, from a Tauc plot of absorption, on a nanostructured film, taken here to be of the form with space group Fd-3m (Guijarro et al., Sustainable Energy & Fuels, 2017).", "The measured magnetic order is antiferromagnetic, with k = (1/2, 1, 0), at 6 K, by neutron scattering, on a single crystal (Dronova et al., Proceedings of the National Academy of Sciences of the United States of America, 2022).", "The measured Néel temperature is 9.9 K, from magnetic susceptibility and heat capacity, on single crystals (Dronova et al., Proceedings of the National Academy of Sciences of the United States of America, 2022).", "The measured Weiss temperature is about −25 K, the lowest of crystals that differ in disorder, from the magnetic susceptibility (Dronova et al., Proceedings of the National Academy of Sciences of the United States of America, 2022).", "The measured bulk modulus is 174 GPa, with its pressure derivative fixed at 4, by high-pressure x-ray diffraction (Greenberg et al., High Pressure Research, 2009).", "The measured heat capacity is 19.72 J/(K·mol of atoms), by adiabatic calorimetry (Westrum and Grimes, Journal of Physics and Chemistry of Solids, 1957).", "The measured standard entropy is 21.52 J/(K·mol of atoms), by adiabatic calorimetry (Westrum and Grimes, Journal of Physics and Chemistry of Solids, 1957).", "The measured hyperfine field of its Fe atoms is 50.2 T, at 4.2 K (quoted by De Grave et al., Geochemical Society Special Publication No. 5, 1996).", "The measured quadrupole splitting of its Fe atoms is 0.333 mm/s, on a bulk sample (quoted by Al Khabouri et al., Nanoscale Research Letters, 2015).", "A measured enthalpy of formation is usually for about 298 K, and from the elements in their standard states. It includes zero-point motion and the heat that the compound and its elements take up from 0 K, which a calculated formation energy leaves out.", "A real order can be non-collinear, or repeat over a longer distance than any of the few arrangements that are calculated.", "Measured: band gap 1.9 eV (approximate value).", "Measured: density 5.4 g/cm³ (spinel, X-ray density).", "Measured: density 5.34 g/cm³.", "Measured: density 5.33 g/cm³ (293 K).", "Measured: formation enthalpy -1169.4 kJ/mol, or -1.7314 eV/atom.", "Measured: formation enthalpy -281.7 kcal/mol (298 K).", "Measured: formation enthalpy -1171.9 kJ/mol (franklinite, 298 K).", "Measured: optical gap 1.9 eV (spinel, indirect).", "Measured: optical gap 1.9 eV.", "Measured: smallest direct gap 2.3 eV (spinel, optical).", "Measured: volume 10.74 Å³/atom (diffraction)."], "notes_on_the_results": {"notes": ["Through its 4 O, Zn shares corners with 12 Fe. Through its 6 O, Fe shares edges with 6 Fe, and corners with 6 Zn.", "Another structure of this formula, one from the Materials Project in space group R3m, lies 4 meV per atom above the crystal, which counts as a tie, and has nearly the same volume.", "The relaxed crystal is itself among the listed phases, one from the Materials Project, and the Materials Project or the COD lists a sample in its space group.", "Occupations of the d shells' natural orbitals, out of 1 for each spin, with U = 2.5 eV on Fe: Fe, majority 1.00 × 3, 0.99 × 2 and minority 0.27 × 2, 0.08 × 3."]}, "run_times": {"relaxation_and_ground_state": ["r²SCAN+U single point, 8 runs (spin-polarised): from 5 s (14 atoms, 4×4×4 k-mesh) to 20 s (14 atoms, 7×7×7 k-mesh) on 4 vCPUs, summing to 97 s.", "r²SCAN+U single point (28 atoms, 216 k-points, spin-polarised): 25 s on 16 vCPUs (AMD EPYC).", "r²SCAN+U relaxation (14 atoms, 4×4×4 k-mesh, spin-polarised, 5 steps): 7 s on 4 vCPUs (AMD EPYC).", "r²SCAN+U relaxation, 2 runs (28 atoms, 36 k-points, spin-polarised): 14 s (5 steps) and 17 s (4 steps) on 16 vCPUs (AMD EPYC).", "r²SCAN+U single point, 2 runs (14 atoms, 4×4×4 k-mesh): 3 s (light settings) and 8 s (spin-polarised) on 4 vCPUs (AMD EPYC).", "r²SCAN+U single point with band energies, 2 runs (28 atoms, 216 k-points, spin-polarised): 35 s (bands at 28 k-points) and 51 s (bands at 65 k-points) on 16 vCPUs (AMD EPYC).", "Together these used 46 vCPU-minutes."]}}